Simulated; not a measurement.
{"formula": "YMg11Pd", "space_group": "C2/m", "property": "surface energy and work function", "of": {"face": "(0 0 1)", "termination": "half a plane of MgPd, with 2 Mg at 1.00 Å beneath it as cut"}, "method": {"name": "r²SCAN on a slab", "program": "dft", "known_error": "In our r²SCAN tests, work functions were 0.2 eV too low on average and up to 0.7 (37 faces of 16 crystals), and five elements' mean surface energies within 21% of measurement; compounds' are untested."}, "notes": ["The surface stress is rough: in our test on one face of a metal, it went from 0.8 to 1.9 N/m with the mesh and the thickness.", "The cut leaves half of one plane on each side, and a face that ends in a whole plane can have very different values.", "The cut breaks 34.5 Mg–Mg (2.91 to 3.55 Å), 9.9 Mg–Pd (2.80 to 2.95 Å), 2.5 Y–Mg (3.80 Å) and 2.5 Y–Pd (3.85 Å) bonds per nm², for the two new faces together.", "The slab is bare and stoichiometric. A learned potential (PET-OMat) chose its cut and starting positions, from which r²SCAN relaxed it. A reconstruction may have been missed, and no other thickness was tried."], "values": {"surface_energy_J_per_m2": 0.92, "work_function_eV": 3.53, "tensile_surface_stress_averaged_over_directions_N_per_m": 0.2, "outer_atoms_move_out_from_slab_middle_A": {"Mg": 0.02, "Pd": -0.83}}, "structure": {"cell": {"a": 5.682, "b": 14.29, "c": 7.597, "beta": 110.87}, "sites": [["Y", "2a", 0, 0, 0], ["Mg", "2c", 0, 0, 0.5], ["Mg", "4e", 0.25, 0.25, 0], ["Mg", "8j", 0.0961, 0.3978, 0.2181], ["Mg", "8j", 0.1903, 0.1683, 0.359], ["Pd", "2d", 0, 0.5, 0.5]], "relaxed_in": "r²SCAN", "starting_structure": "a calculated one from the Alexandria database", "slab": {"atoms": 52, "thickness_A": 14.2, "surface_cell": {"a": 5.68, "b": 14.29, "gamma": 90.0}}}, "ground_state": {"method": "r²SCAN", "program": "dft", "energy_above_hull_meV_per_atom": 20, "magnetic_order": "none"}, "notes_on_the_results": {"notes": ["Relaxing forms new Y–Pd bonds of 2.79 Å in place of severed ones.", "Another cut of this face gives 0.96 J/m², as the mean of its two sides."]}, "run_times": {"this_property": ["The learned potential PET-OMat, first guess at the structure, which DFT may not use (13 atoms): 8 s on 4 vCPUs (AMD EPYC).", "The learned potential PET-OMat, screening and relaxations of candidate slabs, 4 runs (at most 112 atoms): from 56 s (1 face) to 7.4 min (13 faces) on 16 vCPUs, summing to 11 min.", "r²SCAN relaxation in a fixed cell, 6 runs (cell with vacuum): from 29 s (26 atoms, 35 k-points, 4 steps) to 2.3 min (78 atoms, 14 k-points, 5 steps) on 16 vCPUs, summing to 6.9 min.", "r²SCAN single point, 11 runs: from 23 s (13 atoms, 10×10×10 k-mesh) to 2.0 min (78 atoms, 30 k-points, cell with vacuum) on 16 vCPUs, summing to 9.3 min.", "Together these used 7.3 vCPU-hours.", "These runs were for 6 cuts of its faces together."]}}